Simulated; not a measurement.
{"what": "The passage of one Na atom through graphene with a four-atom hole (one C and its three neighbours).", "series": ["Metals through graphene with a four-atom hole (one C and its three neighbours) (the metal changes)", "Na through openings in graphene (the opening changes)"], "method": "Plane-wave PAW DFT in our DFT code, with a smooth cutoff about 390 eV, Gaussian smearing of 0.05 eV, a dipole correction and a search for lower electronic states at each minimum and top. Structures, and every value that names no other method, are from r²SCAN+rVV10 on a shifted 2×2 k-mesh, at its own lattice constant. The values of HSE06+rVV10, rev-vdW-DF2, RPBE are single points at those structures, and not their own minima or saddles. HSE06's rVV10 has our DFT code's own fitted damping. RPBE has no dispersion. Each value under energies includes the change that r²SCAN+rVV10 gave on a shifted 4×4 k-mesh. The periodic cell is neutral, with one guest, and the sheet free-standing, with no substrate, metal film or field. Energies are static, with no zero-point or thermal terms, and with collinear spin and no spin–orbit coupling.", "search": "The learned potential PET-MAD-S 1.6 proposed the structures: it dropped the atom on up to ten spots of each face (or of one, where they're alike) and put it at 16 random places in the sheet, all within 3.0 Å of the defect's middle, and relaxed 2 ways through, of which 1 had its minima relaxed in DFT. The minima and tops given here were then relaxed in r²SCAN+rVV10, with every atom free and the cell fixed, the tops by a climbing elastic band. The atom was also dropped into the widest channel in r²SCAN+rVV10 itself. The path is the lowest over all those hops, which may be joined through copies by symmetry. Hops that looked far lower than the highest weren't climbed. No path was tried on which the atom stays behind in place of one of the sheet's, so a lower route may exist.", "lab_check": "The barriers are unchecked, as we found no measured one for a metal's passage through a known opening. Against related measurements, mostly on supported sheets or bulk crystals, r²SCAN+rVV10 missed two of our marks. Taking a top under the free atom's energy plus 0.3 eV as passable, it gave 4 of 5 reported outcomes (3 of them inferred with DFT's help), but not the only one that was blocked, Au at bilayer silica. For K on graphene it gave a binding 46% (0.46 eV) stronger, and a height just over 7% lower, than those on graphite, against marks of 25% and 7%. It met our marks on 6 bond lengths in graphene's holes (1.2% off on average; 4 are EXAFS fits of N-doped carbon powders) and on adatoms' sites and magnetism (5 of 6 right, but not Co's site).", "known_errors": "The search can miss a lower path or minimum. A second one, with other random starts and twice the effort, moved 5 of 58 random cases' barriers by over 0.1 eV: one down by 0.4 eV (53%), and four up by 8 to 14%. Another learned potential led DFT to a barrier over 0.1 eV lower in 2 of 27 (by 4 to 5%), and to such a deeper minimum in 1 of 28 (by 7% of its binding). Cells about twice as large moved 10 barriers by 0.05 eV on average (1.5% of their mean, but 45% of the smallest), and their binding energies by up to 7%, though the cases that depend most on the k-mesh weren't among them. In 4 cases VASP, on the same structures, differed by up to 0.02 eV in the barrier (at most 8%) and up to 0.13 eV in the binding energy (29% of that one).", "definitions": "A minimum counts if the guest has pulled none of the sheet's atoms from its place and lies within 3.8 Å of the defect's axis, or else only where no other was found. A landing is the lowest such one that an atom dropped from that side relaxed into, which can lie within the sheet, or at which the proposed paths stopped at over 0.5 Å from the middle on that side, if the way from there has the same top. A barrier is the path's top over that landing, so it leaves out the energy to get away again afterwards. The binding energy is the free atom's and the empty sheet's, less that of the deepest minimum that counts, which needn't lie on the path. A height is over the sheet's middle plane, as that lies about the atom. The solid metal is bcc Na.", "empty_sheet": {"cell": "C68", "unstrained_lattice_constant_A": 2.455, "faces_are_alike": true, "widest_straight_channel_radius_to_the_nuclei_A": 2.25, "buckling_A": 0.0, "cell_moment_muB": {"r²SCAN+rVV10": 1.0, "HSE06+rVV10": 1.0, "rev-vdW-DF2": 0.0, "RPBE": 0.0}, "about_the_moments": "On the finer k-mesh r²SCAN+rVV10 gives the cell 1.23 μB, so these moments, and the splitting of any levels, come partly from the coarser one.", "work_function_of_the_upper_face_eV": 4.83, "about": "This is the lowest form that was found from starts near the plain cut. One whose atoms have hopped to other sites could be lower.", "largest_move_as_the_opening_relaxed_A": 0.43}, "free_atom_moment_muB": {"r²SCAN+rVV10": 1.0, "HSE06+rVV10": 1.0, "rev-vdW-DF2": 1.0, "RPBE": 1.0}, "outcome": "In r²SCAN+rVV10 the opening holds the atom 1.7 eV more tightly than the perfect sheet does, so getting away costs more than passing.", "energies": {"barrier_from_above_eV": {"r²SCAN+rVV10": 0.73, "HSE06+rVV10": 0.8, "rev-vdW-DF2": 0.85, "RPBE": 1.04}, "binding_energy_eV": {"r²SCAN+rVV10": 2.65, "HSE06+rVV10": 2.61, "rev-vdW-DF2": 2.35, "RPBE": 2.06}, "top_over_the_free_atom_eV": {"r²SCAN+rVV10": -1.92, "HSE06+rVV10": -1.81, "rev-vdW-DF2": -1.49, "RPBE": -1.02}, "deepest_minimum_over_the_solid_metal_eV": {"r²SCAN+rVV10": -1.52}, "top_over_the_solid_metal_eV": {"r²SCAN+rVV10": -0.79}, "deepest_minimum_over_an_adatom_on_the_perfect_sheet_eV": {"r²SCAN+rVV10": -1.73, "HSE06+rVV10": -1.81, "rev-vdW-DF2": -1.64, "RPBE": -1.62}, "top_over_an_adatom_on_the_perfect_sheet_eV": {"r²SCAN+rVV10": -1.0, "HSE06+rVV10": -1.01, "rev-vdW-DF2": -0.78, "RPBE": -0.58}}, "agreement": {"barrier_from_above": "The 4 functionals span 0.31 eV (42% of r²SCAN+rVV10's value), and agree on the sign.", "binding_energy": "The 4 functionals span 0.59 eV (22% of r²SCAN+rVV10's value), and agree on the sign.", "top_over_the_free_atom": "The 4 functionals span 0.90 eV (47% of r²SCAN+rVV10's value), and agree on the sign."}, "rates": {"about": "log₁₀ of the passages a second of an atom at the upper landing, by Arrhenius's law with an assumed, and not calculated, attempt frequency of 10¹³ per second. It leaves out getting away on the far side, and the atom's leaving by easier ways.", "at_100_C": {"r²SCAN+rVV10": 3.1, "HSE06+rVV10": 2.2, "rev-vdW-DF2": 1.5, "RPBE": -1.0, "spread_in_decades": 4.2}, "at_400_C": {"r²SCAN+rVV10": 7.5, "HSE06+rVV10": 7.0, "rev-vdW-DF2": 6.6, "RPBE": 5.2, "spread_in_decades": 2.3}}, "landing_from_above": {"height_A": 1.44, "nearest_neighbours_A": {"C": [2.67, 2.67, 2.68, 2.68, 2.69, 2.69, 2.82, 2.82, 2.83]}, "guest_hirshfeld_moment_muB": 0.0, "guest_bader_charge_e": 0.91, "largest_move_of_a_sheet_atom_A": 0.02, "cell_moment_muB": {"r²SCAN+rVV10": 0.0, "HSE06+rVV10": 0.0, "rev-vdW-DF2": 0.0, "RPBE": 0.0}, "work_function_of_the_upper_face_eV": 4.23}, "top_of_the_path": {"height_A": -0.0, "nearest_neighbours_A": {"C": [2.31, 2.31, 2.31, 2.31, 2.31, 2.31, 2.47, 2.47, 2.48]}, "guest_hirshfeld_moment_muB": 0.0, "guest_bader_charge_e": 0.87, "largest_move_of_a_sheet_atom_A": 0.08, "cell_moment_muB": {"r²SCAN+rVV10": 0.0, "HSE06+rVV10": 0.0, "rev-vdW-DF2": 0.0, "RPBE": 0.0}, "work_function_of_the_upper_face_eV": 4.7, "energy_of_bending_the_sheet_alone_eV": 0.17}, "path": {"about": "From above to below, in r²SCAN+rVV10, without the finer mesh. Energies count from the landing from above, and the images' include the smearing's entropy.", "steps": [{"minimum_eV": 0.0, "height_A": 1.44, "nearest_neighbours_A": {"C": [2.67, 2.67, 2.68, 2.68, 2.69, 2.69, 2.82, 2.82, 2.83]}}, {"hop": "climbed", "top_eV": 0.73, "images_height_A": [1.44, 0.79, -0.0, -0.51, -1.04, -1.44], "images_eV": [0.02, 0.3, 0.73, 0.52, 0.13, 0.02], "images_cell_moment_muB": [0, 0, 0, 0, 0, 0]}, {"minimum_eV": 0.0, "height_A": -1.44, "nearest_neighbours_A": {"C": [2.67, 2.67, 2.68, 2.68, 2.69, 2.69, 2.82, 2.82, 2.83]}}], "crosses_this_far_from_the_axis_A": 0.0}, "structures": {"about": "Cartesian positions in Å, from r²SCAN+rVV10, of the guest and of 24 of the sheet's atoms about its way.", "cell": [[14.728, 0.0, 0.0], [-7.364, 12.755, 0.0], [0.0, 0.0, 14.0]], "empty": ["C -0.87 2.08 0.00", "C -2.41 4.20 0.00", "C -1.16 3.49 0.00", "C 1.37 -1.79 0.00", "C 2.44 -2.75 0.00", "C 2.23 -0.29 0.00", "C 3.61 -0.74 0.00", "C 0.87 2.08 0.00", "C 2.08 1.20 0.00", "C 0.00 4.28 0.00", "C 1.16 3.49 0.00", "C 3.71 -2.14 0.00", "C 3.50 2.02 0.00", "C 2.41 4.20 0.00", "C -4.84 -0.02 0.00", "C -3.61 -0.74 0.00", "C -3.71 -2.14 0.00", "C -2.44 -2.76 0.00", "C -2.24 -0.28 0.00", "C -3.50 2.02 0.00", "C -2.09 1.21 0.00", "C 0.00 -4.04 0.00", "C -1.37 -1.79 0.00", "C 0.00 -2.41 0.00"], "landing_from_above": ["Na 0.00 0.00 1.43", "C -0.88 2.09 -0.01", "C -2.41 4.21 0.00", "C -1.16 3.50 0.00", "C 1.38 -1.78 -0.01", "C 2.46 -2.76 0.00", "C 2.23 -0.31 -0.01", "C 3.61 -0.75 0.00", "C 0.88 2.08 -0.01", "C 2.09 1.21 -0.02", "C 0.00 4.29 0.00", "C 1.16 3.50 0.00", "C 3.72 -2.15 0.00", "C 3.50 2.02 -0.01", "C 2.40 4.21 0.00", "C -4.85 -0.02 0.00", "C -3.61 -0.74 0.00", "C -3.71 -2.14 0.00", "C -2.45 -2.76 0.00", "C -2.25 -0.28 -0.01", "C -3.50 2.02 0.00", "C -2.10 1.21 -0.02", "C 0.00 -4.04 0.00", "C -1.37 -1.80 -0.01", "C 0.00 -2.42 -0.02"], "top_of_the_path": ["Na -0.01 0.00 0.00", "C -0.94 2.12 0.00", "C -2.42 4.22 0.00", "C -1.17 3.52 0.00", "C 1.39 -1.83 0.00", "C 2.47 -2.77 0.00", "C 2.28 -0.29 0.00", "C 3.63 -0.75 0.00", "C 0.93 2.12 0.00", "C 2.14 1.23 0.00", "C 0.00 4.29 0.00", "C 1.17 3.52 0.00", "C 3.73 -2.15 0.00", "C 3.51 2.03 0.00", "C 2.41 4.22 0.00", "C -4.86 -0.02 0.00", "C -3.63 -0.75 0.00", "C -3.72 -2.15 0.00", "C -2.46 -2.77 0.00", "C -2.31 -0.25 0.00", "C -3.52 2.03 0.00", "C -2.16 1.25 0.00", "C 0.00 -4.06 0.00", "C -1.37 -1.87 0.00", "C 0.00 -2.47 0.00"]}, "run_times": ["relaxation with r²SCAN+rVV10 in our DFT code (2 atoms): 4 s on 8 vCPUs (AMD EPYC).", "starting structures, relaxed by the learned potential PET-MAD-S 1.6 (68 atoms): 57 s on 4 vCPUs (AMD EPYC).", "r²SCAN+rVV10 relaxations in our DFT code, with searches for lower electronic states, 20 runs (68 to 69 atoms): 73 to 236 s each on 16 vCPUs (AMD EPYC).", "a search for resting places and paths, by the learned potential PET-MAD-S 1.6 (69 atoms): 378 s on 8 vCPUs (AMD EPYC).", "r²SCAN+rVV10 climbing elastic band in our DFT code, with a search for lower electronic states at its top (69 atoms): 178 s on 16 vCPUs (AMD EPYC).", "single points in our DFT code, with searches for lower electronic states, by r²SCAN+rVV10, rev-vdW-DF2, RPBE, 4 runs (1 to 69 atoms): 38 to 239 s each on 16 vCPUs (AMD EPYC).", "HSE06+rVV10 single point in our DFT code, started from r²SCAN+rVV10's, with searches for lower electronic states, 4 runs (1 to 69 atoms): 14 to 44 s each on one H200.", "single points in our DFT code, with searches for lower electronic states, by r²SCAN+rVV10 (68 atoms): 72 s on 16 vCPUs (AMD EPYC).", "r²SCAN+rVV10 relaxation of the solid metal in our DFT code (1 atoms): 13 s on 8 vCPUs (AMD EPYC)."]}